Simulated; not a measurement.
{"formula": "Ag4CuCl8", "space_group": "C2/m", "property": "relaxed structure and formation energy", "method": {"name": "r²SCAN+rVV10", "program": "dft", "known_error": "On compounds with a large volume per atom in our tests, it missed measured formation enthalpies by 0.06 eV per atom and volumes by 1.7% on average. Its competing phases and elements may have used any of our builds. Put on one zero, their energies agreed within 0.13 meV per atom in nine of ten, but about one magnetic run in fifty ended in another state."}, "notes": ["The hull is built from a list of measured and predicted phases of these elements, in the same method. Most of those were relaxed by a learned potential and then loosely by DFT, which in a few left the potential's cell as it was.", "In our tests the cohesive energies of 22 transition metals missed by 0.4 eV per atom on average, and a compound carries its elements' errors in proportion.", "The states at the Fermi level are averaged over about 0.1 eV.", "A label such as Ag1 counts that element's sites, in the structure's order.", "The formation energy is relative to fcc Ag, fcc Cu and Cl₂ molecules.", "Our list of phases has no other structure of this formula, so none was compared.", "r²SCAN binds monovalent Cu in halides too weakly against divalent Cu and the metal, by 0.3 to 0.5 eV for each Cu atom in our tests against measurement. So it makes the real CuCl, CuBr and CuI unstable, and halides with less Cu too stable.", "Without a U, r²SCAN+rVV10 can turn an insulating oxide or halide with moments into a metal.", "r²SCAN+rVV10 can give a metal moments that are too large, or that the real one lacks, and can choose the wrong order."], "caution": "Some of these results are doubtful; see the notes after them.", "structure": {"cell": {"a": 13.671, "b": 7.259, "c": 7.11, "beta": 123.76}, "sites": [["Ag", "2a", 0, 0, 0], ["Ag", "2b", 0, 0.5, 0], ["Ag", "4e", 0.25, 0.25, 0], ["Cu", "2c", 0, 0, 0.5], ["Cl", "4i", 0.2529, 0, 0.2407], ["Cl", "4i", 0.2755, 0, 0.7746], ["Cl", "8j", -0.008, 0.2257, 0.7142]], "relaxed_in": "r²SCAN+rVV10", "before_relaxation": {"source": "a calculated one from the Alexandria database", "space_group": "C2/m", "cell": {"a": 14.754, "b": 7.455, "c": 7.256, "beta": 115.83}, "sites": [["Ag", "2a", 0, 0, 0], ["Ag", "2b", 0, 0.5, 0], ["Ag", "4e", 0.25, 0.25, 0], ["Cu", "2c", 0, 0, 0.5], ["Cl", "4i", 0.2249, 0, 0.1998], ["Cl", "4i", 0.3156, 0, 0.8309], ["Cl", "8j", 0.0068, 0.2163, 0.723]]}}, "values": {"formation_energy_eV_per_atom": -0.63, "energy_above_hull_meV_per_atom": 48, "cohesive_energy_eV_per_atom": 2.73, "band_gap_eV": 0.0, "states_at_fermi_level_per_eV_per_atom": 0.45, "unenhanced_sommerfeld_coefficient_mJ_per_K2_per_mol_of_atoms": 1.07, "density_g_per_cm3": 4.41, "volume_Å3_per_atom": 22.56, "magnetic_order": "ferrimagnetic", "kind_of_order_is_decided_in_this_method": false, "net_moment_μB_per_formula_unit": 0.06, "dimensions_of_bonding": 3, "is_polar": false, "nearest_neighbours_Å": {"Cu–Cl": 2.28, "Ag–Cl": 2.48}, "neighbours": {"Ag1 and Ag3": "6 Cl (4 at 2.48 to 2.57 and 2 at 2.88 to 2.94 Å) [AgCl₆ octahedron, uneven bonds, angles 79 to 101°]", "Ag2": "6 Cl (2 at 2.55 and 4 at 2.80 Å) [AgCl₆ octahedron]", "Cu": "6 Cl (4 at 2.28 and 2 at 3.13 Å) [CuCl₄ square]", "Cl1": "3 Ag (2 at 2.48 and 1 at 2.88 Å, the nearest two 94° apart)", "Cl2": "3 Ag (1 at 2.55 and 2 at 2.57 Å) and 1 Cu at 3.13 Å", "Cl3": "1 Cu at 2.28 Å and 3 Ag (1 at 2.56, 1 at 2.80 and 1 at 2.94 Å)"}, "shortest_distances_of_other_pairs_Å": {"Ag–Cu": 3.56, "Ag–Ag": 3.63}, "lowest_mixture_of_other_formulas": [{"formula": "Ag3Cl5", "space_group": "C2/m", "share_of_atoms": 0.41, "formation_energy_eV_per_atom": -0.621, "structure_is_by_analogy": true}, {"formula": "Ag3Cl4", "space_group": "P-1", "share_of_atoms": 0.359, "formation_energy_eV_per_atom": -0.66, "structure_is_by_analogy": true}, {"formula": "CuCl2", "space_group": "C2/m", "share_of_atoms": 0.231, "formation_energy_eV_per_atom": -0.804, "structure_is_from": "the Materials Project"}], "energy_above_that_mixture_meV_per_atom": 48}, "notes_on_the_results": {"notes": ["DFT reaches this structure both by itself and after a learned potential has taken the relaxation's first steps. No distortion of lower symmetry was looked for, except any that an order of spins or orbitals brings, so the crystal may be unstable against one.", "The crystal's relaxation moved far from the starting structure.", "Through their 6 Cl, Ag1 and Ag3 each share edges with 6 Ag and 2 Cu. Through its 6 Cl, Ag2 shares edges with 6 Ag, and corners with 6 Cu. Through its 6 Cl, Cu shares edges with 6 Ag, and corners with 6 Ag.", "The magnetic order is undecided, since the lowest states are too close to rank with confidence."]}, "run_times": {"relaxation_and_ground_state": ["The learned potential PET-MAD, first guess at the structure, which DFT may not use (13 atoms): 7 s on 4 vCPUs (AMD EPYC).", "r²SCAN+rVV10 single point, 2 runs (13 atoms, spin-polarised): 30 s (3×3×3 k-mesh) and 43 s (30 k-points) on 4 vCPUs (Intel Xeon).", "r²SCAN+rVV10 single point, 23 runs: from 5 s (13 atoms, 120 k-points, light settings) to 2.4 min (26 atoms, 192 k-points, spin-polarised) on 16 vCPUs, summing to 9.5 min.", "r²SCAN+rVV10 relaxation, 3 runs (13 atoms, spin-polarised): from 14 s (60 k-points, 2 steps) to 48 s (5×5×5 k-mesh, 9 steps) on 16 vCPUs (Intel Xeon), summing to 83 s.", "r²SCAN+rVV10 single point with band energies (13 atoms, 384 k-points, bands at 218 k-points, spin-polarised): 55 s on 16 vCPUs (Intel Xeon).", "Together these used 3.2 vCPU-hours."]}}